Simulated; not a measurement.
{"formula": "Hg4TeSeS2", "space_group": "I-42m", "property": "optical response and colour of a metal", "method": {"name": "r²SCAN+rVV10", "program": "dft", "known_error": "In our tests on 21 metals, its reflectance near 633 nm missed the measured one by 4 percentage points in the median, but by 19 to 28 in copper, TiN and AuAl₂, and in an earlier test by 38 in VN."}, "notes": ["The spectrum is that of independent particles, without local fields or spin–orbit coupling. The free electrons' damping isn't calculated, but taken as 0.1 eV. The transitions between bands are smeared by 0.1 eV, and their lifetimes, which would smooth peaks and dips, are left out.", "A reflectance is a flat surface's at normal incidence, and the colour is that of its mirror reflection in daylight. They and ε are means over polarisations. The film is free-standing and has that mean ε, and the sunlight is AM1.5G. The sphere is far smaller than the wavelength, and a value for a range is a mean over photon energy."], "caution": "Some of these results are doubtful; see the notes after them.", "values": {"unscreened_plasma_energy_of_free_electrons_eV": null, "polarisation_of_plasmon_and_onset": "none, as they are those of the mean ε", "lowest_plasmon_eV": null, "interband_onset_eV": null, "reflectance_percent": {"450 nm": 30, "550 nm": 32, "633 nm": 32, "650 nm": 31}, "permittivity_at_633_nm": {"ε1": 10, "ε2": 6.1}, "interband_ε2": {"0.5 eV": 4.5, "0.75 eV": 4.2, "1 eV": 4.0, "1.25 eV": 4.0, "1.5 eV": 4.2, "2 eV": 6.4, "3 eV": 6.7, "5 eV": 7.7}, "colour_CIELAB": {"L*": 63, "a*": -1, "b*": 2, "C*": 3}, "sunlight_absorbed_by_an_opaque_piece_percent": 70, "daylight_through_a_10_nm_film_percent": 47, "width_of_hyperbolic_range_eV": 0.0, "absorption_of_a_small_sphere_in_water_um2_per_um3": {"400 to 700 nm": 11, "700 to 1350 nm": 3.1}, "mean_interband_ε2_from_800_to_2500_nm": 4.1}, "structure": {"cell": {"a": 6.117, "c": 12.222}, "sites": [["Hg", "8i", 0.2406, 0.2406, 0.3649], ["Te", "2a", 0, 0, 0], ["Se", "2b", 0, 0, 0.5], ["S", "4d", 0, 0.5, 0.25]], "relaxed_in": "r²SCAN+rVV10", "starting_structure": "a calculated one from the Alexandria database"}, "ground_state": {"method": "r²SCAN+rVV10", "program": "dft", "energy_above_hull_meV_per_atom": 45, "magnetic_order": "none"}, "notes_on_the_results": {"notes": ["In this method it is a semimetal, whose few free carriers depend on how the Fermi level is smeared. Their plasma energy comes out about 0.2 eV, which is too rough to count as a value, and the plasmon gets none either.", "Up to 8 eV, the mean ε₂ of the transitions between bands has local peaks of 7.6 at 2.4 eV, 8.8 at 5.3 eV and 7.2 at 6.9 eV. It is already over 1 at 0.3 eV, the lowest energy that is looked at, so no onset is given.", "The absorption of a small sphere of it in water has no strong, clear peak between 0.5 and 5 eV, but rises to 31 μm² per μm³ by 5 eV. The sphere's plasmon needs ε₁ near −3.5 and a small ε₂.", "From 5.48 eV to 5.79 eV, ε₁ is negative for one polarisation and positive for another, and that is the widest of several such stretches. But to count as hyperbolic it has to be larger in size than ε₂ in both, and no such range is 0.05 eV wide. Within that stretch it comes nearest at 5.68 eV, where ε is 1.0 + 7.0i across c and −0.46 + 6.5i along c.", "The remaining notes are on the crystal's structure and ground state.", "The ground state's bands, in r²SCAN+rVV10, touch or overlap only slightly, and that functional can close a real gap."]}, "run_times": {"this_property": ["r²SCAN+rVV10 single point with independent-particle optics (8 atoms, 245 k-points, 63 empty bands): 29 min on 4 vCPUs (AMD EPYC)."]}}